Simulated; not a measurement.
{"formula": "Zn3In2O6", "space_group": "P1", "property": "band gap", "method": {"name": "HSE06, without phonons or spin–orbit coupling, but for the values that name the coupling", "program": "dft", "known_error": "In our tests on 31 oxides and halides of Zn, Cd, Ga, In, Ge, Sn or Sb, HSE06's gap was nearly always narrower than the measured one, by 0.55 eV on average."}, "notes": ["Coordinates of k are in the reciprocal axes of the conventional cell."], "structure": {"cell": {"a": 5.816, "b": 6.728, "c": 14.282, "alpha": 83.35, "beta": 85.96, "gamma": 90.04}, "sites": [["Zn", "1a", 0, 0, 0], ["Zn", "1a", -0.0005, 0.488, 0.01], ["Zn", "1a", 0.0608, 0.1035, 0.6078], ["Zn", "1a", 0.1931, 0.7892, 0.8185], ["Zn", "1a", 0.262, 0.8922, 0.4332], ["Zn", "1a", 0.2618, 0.3894, 0.4301], ["Zn", "1a", 0.5024, 0.2494, 1.0027], ["Zn", "1a", 0.5632, 0.338, 0.6098], ["Zn", "1a", 0.6986, 0.5472, 0.8173], ["Zn", "1a", 0.701, 0.0471, 0.8123], ["Zn", "1a", 0.7562, 0.6412, 0.4349], ["Zn", "1a", 0.7611, 0.1413, 0.4315], ["In", "1a", 0.061, 0.5842, 0.6258], ["In", "1a", 0.126, 0.6946, 0.2216], ["In", "1a", 0.1321, 0.1923, 0.2179], ["In", "1a", 0.2029, 0.2886, 0.8136], ["In", "1a", 0.5002, 0.7478, 1.0002], ["In", "1a", 0.5611, 0.8534, 0.6311], ["In", "1a", 0.6303, 0.4409, 0.2228], ["In", "1a", 0.6325, 0.9461, 0.2189], ["O", "1a", 0.0258, 0.0299, 0.8182], ["O", "1a", 0.031, 0.5566, 0.7855], ["O", "1a", 0.0887, 0.6281, 0.4737], ["O", "1a", 0.0873, 0.1336, 0.4677], ["O", "1a", 0.1611, 0.7468, 0.9673], ["O", "1a", 0.1743, 0.2596, 0.9685], ["O", "1a", 0.2102, 0.853, 0.6413], ["O", "1a", 0.2365, 0.318, 0.6514], ["O", "1a", 0.2832, 0.4263, 0.2924], ["O", "1a", 0.286, 0.9247, 0.2941], ["O", "1a", 0.4762, 0.7104, 0.1472], ["O", "1a", 0.4776, 0.214, 0.144], ["O", "1a", 0.5307, 0.7997, 0.796], ["O", "1a", 0.5497, 0.2984, 0.8111], ["O", "1a", 0.5856, 0.38, 0.4685], ["O", "1a", 0.5874, 0.8835, 0.4761], ["O", "1a", 0.6736, 0.0131, 0.9688], ["O", "1a", 0.6848, 0.5021, 0.9657], ["O", "1a", 0.7087, 0.5777, 0.6396], ["O", "1a", 0.7393, 0.1047, 0.6496], ["O", "1a", 0.7814, 0.6776, 0.2956], ["O", "1a", 0.786, 0.1729, 0.2932], ["O", "1a", 0.9738, 0.4625, 0.1477], ["O", "1a", 0.9788, 0.9605, 0.1428]], "relaxed_in": "r²SCAN", "starting_structure": "a calculated one from the Materials Project"}, "values": {"band_gap_eV": 2.43, "gap_type": "direct", "valence_top_at": "Γ", "conduction_bottom_at": "Γ", "least_direct_gap_eV": 2.43, "band_gap_with_spin_orbit_eV": 2.39}, "measured": ["Measured on In2O3(ZnO)3 (lamellar, wurtzite-type ZnO slabs interspersed with InO3 lamella, R-3m): band gap 2.6 eV."], "ground_state": {"method": "r²SCAN", "program": "dft", "energy_above_hull_meV_per_atom": 42, "band_gap_eV": 1.22, "magnetic_order": "none"}, "notes_on_the_results": {"notes": ["The valence bands are as high at the zone-boundary point k = (0, 0, 0.5), to within 0.01 eV.", "The gap with spin–orbit coupling is HSE06's, less the 0.04 eV that the coupling takes from the gap in r²SCAN on this structure."]}, "run_times": {"this_property": ["HSE06 single point with band energies (44 atoms, 24 k-points, bands at 4 k-points): 76 s on 32 vCPUs (AMD EPYC).", "r²SCAN+SOC single point with band energies (44 atoms, 24 k-points, with a search for the band edges over many further k-points): 5.0 min on 16 vCPUs (AMD EPYC).", "Together these used 2.0 vCPU-hours.", "Of these, the runs added for a study of the band edges with spin–orbit coupling (methods run: r²SCAN+SOC) used 79 vCPU-minutes.", "A calculation may also rest on runs that weren't added for it."]}}